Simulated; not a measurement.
{"formula": "La2YSe4", "space_group": "Cmcm", "property": "Bader charges", "method": {"name": "r²SCAN+rVV10, with Bader's analysis of the density", "program": "our DFT code", "known_error": "In our tests on over 100 crystals, our DFT code's and VASP's mean charges of an element differed by 0.01 e in the median, and by about 0.3 e at most, in perchlorates, where our DFT code's match a calculation with all the electrons."}, "notes": ["Sites are numbered by element in the order of the structure's list, and are given only where an element's atoms differ by 0.05 e or more.", "A Bader charge is not an oxidation state: in a salt it's usually smaller, and in an alloy it also counts how the atoms share the space.", "Our own script averages the atoms' charges, and gives any maximum of the density on a bond between two like atoms of a non-metal or metalloid to those atoms.", "Electrons between the atoms, as in an electride, count as an atom's unless the density has a maximum there."], "structure": {"cell": {"a": 4.049, "b": 14.19, "c": 14.105}, "sites": [["La", "8f", 0, 0.3692, 0.0735], ["Y", "4c", 0, 0.127, 0.25], ["Se", "4a", 0, 0, 0], ["Se", "4c", 0, 0.483, 0.25], ["Se", "8f", 0, 0.2819, 0.6267]], "relaxed_in": "r²SCAN+rVV10", "starting_structure": "a calculated one from the Alexandria database"}, "values": {"mean_charges_e": {"La": 1.72, "Y": 1.94, "Se": -1.34}, "charges_of_unlike_sites_e": {"Se1": -1.32, "Se2": -1.32, "Se3": -1.37}, "mean_basin_volumes_Å3": {"La": 22.7, "Y": 16.8, "Se": 35.1}}, "ground_state": {"method": "r²SCAN+rVV10", "program": "our DFT code", "energy_above_hull_meV_per_atom": 108, "magnetic_order": "none"}, "run_times": {"this_property": ["Our DFT code, r²SCAN+rVV10 single point with Bader charges (14 atoms, 240 k-points): 14 s on 16 vCPUs (AMD EPYC)."]}}